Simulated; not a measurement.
{"formula": "YCu", "space_group": "Pm-3m", "property": "relaxed structure and ground state", "method": {"name": "vdW-DF3-opt2", "program": "VASP 6.6.1", "in_general": "The crystal is relaxed with density functional theory in VASP, a plane-wave PAW code, using vdW-DF3-opt2, a nonlocal van der Waals functional, with spin. DFT starts from a learned potential's guess (PET-MAD or PET-OMat) where that lies near the starting structure, and from the starting structure too where the guess goes far. A few collinear magnetic orders are tried wherever a moment survives, and the relaxation keeps the starting symmetry unless such an order lowers it. All this is at 0 K, for perfectly ordered crystals, without zero-point energy, spin–orbit coupling or a Hubbard U. VASP gives the energies, forces and stresses, and our own optimiser moves the atoms and the cell, with the stress corrected for the finite cutoff."}, "values": {"volume_Å3_per_atom": 20.49, "density_g_per_cm3": 6.18, "formation_energy_eV_per_atom": -0.286, "band_gap_eV": 0.0, "magnetic_order": "none"}, "structure": {"cell": {"a": 3.448}, "sites": [["Y", "1a", 0, 0, 0], ["Cu", "1b", 0.5, 0.5, 0.5]], "relaxed_in": "vdW-DF3-opt2", "starting_structure": "a calculated one from the Materials Project", "before_relaxation": {"space_group": "Pm-3m", "cell": {"a": 3.458}, "sites": [["Y", "1a", 0, 0, 0], ["Cu", "1b", 0.5, 0.5, 0.5]]}}, "notes_on_the_results": {"notes": ["Relaxed YCu: space group Pm-3m, 2 atoms in the primitive cell, 20.49 Å³ per atom, 6.18 g/cm³", "Neighbours: Y has 8 Cu at 2.99 Å and 6 Y at 3.45 Å. Cu has 8 Y at 2.99 Å and 6 Cu at 3.45 Å.", "Formation energy: −0.286 eV per atom, from hcp Y (space group P6_3/mmc) and fcc Cu (space group Fm-3m).", "Magnetism: no moments. No lower state came from starting with parallel spins.", "Band gap (vdW-DF3-opt2): none, so it is a metal. The density of states at the Fermi level, averaged over about 0.1 eV, is 0.57 per eV per atom."]}, "run_times": {"this_calculation": ["VASP, vdW-DF3-opt2 single point, 3 runs (2 atoms, light settings): from 12 s (108 k-points, spin-polarised) to 20 s (11×11×11 k-mesh, spin-polarised) on 16 vCPUs (AMD EPYC), summing to 44 s.", "The learned potential PET-OMat, finite-difference Hessian to precondition DFT's relaxation, 2 runs (2 atoms): 11 to 12 s each on 4 vCPUs (AMD EPYC).", "VASP, vdW-DF3-opt2 relaxation, 2 runs (2 atoms, 3 steps): 32 s (1,024 k-points) and 45 s (2,916 k-points) on 16 vCPUs (AMD EPYC).", "VASP, vdW-DF3-opt2 single point with band energies (2 atoms, 1,024 k-points, bands at 118 k-points): 24 s on 16 vCPUs (AMD EPYC).", "Together these used 40 vCPU-minutes."]}}